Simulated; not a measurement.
{"formula": "Ca2NiPdSn4", "space_group": "Amm2", "property": "optical response and colour of a metal", "method": {"name": "r²SCAN", "program": "dft", "known_error": "In our tests on 21 metals, its reflectance near 633 nm missed the measured one by 4 percentage points in the median, but by 19 to 28 in copper, TiN and AuAl₂, and in an earlier test by 38 in VN."}, "notes": ["The spectrum is that of independent particles, without local fields or spin–orbit coupling. The free electrons' damping isn't calculated, but taken as 0.1 eV. The transitions between bands are smeared by 0.1 eV, and their lifetimes, which would smooth peaks and dips, are left out.", "A reflectance is a flat surface's at normal incidence, and the colour is that of its mirror reflection in daylight. They and ε are means over polarisations. The film is free-standing and has that mean ε, and the sunlight is AM1.5G. The sphere is far smaller than the wavelength, and a value for a range is a mean over photon energy.", "The lowest plasmon is taken as the first energy at which ε₁ rises through zero with an ε₂ under 2, or under 5 if that zero is sharp. The strongest peak of energy loss can lie far higher. Over 8 eV ε₁ often grazes zero, so the plasmon can be many eV wide, and another zero could have counted. Its energy hasn't been tested against measurement."], "structure": {"cell": {"a": 7.406, "b": 4.318, "c": 11.248}, "sites": [["Ca", "2a", 0, 0, 0], ["Ca", "2b", 0.5, 0, 0.1271], ["Ni", "2a", 0, 0, 0.2693], ["Pd", "2b", 0.5, 0, 0.8551], ["Sn", "4c", 0.1976, 0, 0.7075], ["Sn", "4c", 0.2882, 0, 0.4143]], "relaxed_in": "r²SCAN", "starting_structure": "a calculated one from the Open Quantum Materials Database"}, "values": {"unscreened_plasma_energy_of_free_electrons_eV": 4.62, "least_unscreened_plasma_energy_over_polarisations_eV": 4.45, "polarisation_of_plasmon_and_onset": "none, as they are those of the mean ε", "lowest_plasmon_eV": 13.14, "interband_onset_eV": null, "reflectance_percent": {"450 nm": 51, "550 nm": 51, "633 nm": 52, "650 nm": 51}, "permittivity_at_633_nm": {"ε1": 1.0, "ε2": 19}, "interband_ε2": {"0.5 eV": 34, "0.75 eV": 30, "1 eV": 18, "1.25 eV": 19, "1.5 eV": 18, "2 eV": 18, "3 eV": 14, "5 eV": 6.9}, "colour_CIELAB": {"L*": 77, "a*": 1, "b*": 0, "C*": 1}, "sunlight_absorbed_by_an_opaque_piece_percent": 44, "daylight_through_a_10_nm_film_percent": 27, "width_of_hyperbolic_range_eV": 0.0, "absorption_of_a_small_sphere_in_water_um2_per_um3": {"400 to 700 nm": 16, "700 to 1350 nm": 7.0}, "mean_interband_ε2_from_800_to_2500_nm": 22}, "ground_state": {"method": "r²SCAN", "program": "dft", "energy_above_hull_meV_per_atom": 10, "magnetic_order": "none"}, "notes_on_the_results": {"notes": ["The free electrons' plasma energy is 4.62 eV (4.9 along a, 4.4 along b and 4.5 along c). The mean ε₁ first rises through zero at 1.40 eV, but with an ε₂ of 18 that is too damped to count as a plasmon. The lowest zero that is sharp, or has little loss, is the plasmon at 13.14 eV.", "The mean ε₂ of the transitions between bands is already over 1 at 0.3 eV, the lowest energy that is looked at, so no onset is given. A clear window, in which it stays under 1 just above the plasmon, is looked for only where the plasmon lies under 5 eV.", "At 633 nm, by axis, ε is 1.3 + 18i along a, 6.2 + 16i along b and −4.4 + 22i along c. Depending on the polarisation, it reflects 51% along a, 45% along b and 59% along c, a contrast of 14 points.", "The absorption of a small sphere of it in water has no strong, clear peak between 0.5 and 5 eV, but rises to 77 μm² per μm³ by 5 eV. The sphere's plasmon needs ε₁ near −3.5 and a small ε₂.", "From 1.14 eV to 2.91 eV, ε₁ is negative for one polarisation and positive for another. But to count as hyperbolic it has to be larger in size than ε₂ in both, and no such range is 0.05 eV wide. Within that stretch it comes nearest at 2.19 eV, where ε is 1.1 + 17i along a, 5.6 + 16i along b and −5.8 + 17i along c."]}, "run_times": {"this_property": ["r²SCAN single point with independent-particle optics (8 atoms, 320 k-points, 80-point k-mesh for the optics, 128 bands, k·p interpolation between the k-points): 99 s on 4 vCPUs (AMD EPYC)."]}}